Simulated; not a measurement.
{"series": "A molecule breaks one of a surface atom's bonds (the proton's relay: none; the surface: amorphous Si₂N₂O with 1.7 NH₂, 3.4 OH and 3.4 NH per nm²; the site: 2; the bond: to *O (a back bond); the atom's end groups: F; the atom's bonds to the solid: 3)", "what_changes": "the etchant", "about": "These values are gathered from the members' own records, and the series may have further members that aren't given here. A pair of members is compared in the methods that have both. The methods disagree on it if two put it in opposite orders, each by more than any stated margin, and it's otherwise too close to tell if one is within that margin. Signs are counted likewise. A percentage is null where the mean size is within the margin. Agreement between methods doesn't show that they're right.", "quantities": [{"quantity": "the barrier from the lowest earlier minimum on the surface to the saddle, in eV", "methods_and_checks": ["Plane-wave PAW DFT on slabs in VASP 6.6.1, with no zero-point terms. A learned potential proposed the structures, r²SCAN+rVV10 converged them, and any other method is a single point on those. Where 17 saddles from the same search were set against experiments, mostly for small molecules on silicon and metals, r²SCAN+rVV10's energy from the gas was off by 0.38 eV on average (70% of their mean size), and too low in 16. Against seven measured activation energies of eliminations from silanes, halodisilanes and germanes in the gas, r²SCAN+rVV10 with zero-point terms was off by 0.18 eV on average (8%), and missed our mark on the changes between like reactions (0.28 eV off, or about 100% of their mean size). On those molecules ωB97M-V (7%) and CCSD(T) (5%) met our marks. The highest step of one atom's removal didn't predict the measured activation energies of eight whole etches of Si and SiO₂, and missed our mark. Three of those, all by halogens or their atoms, had a stage for which no path to a stable product was found, and the other five were off by 0.8 eV on average (about 80%). These checks, and any counts of repeated searches, are from calculations in our DFT code, another code. The quickest 26 of 28 steps that were searched afresh in both codes had the same sort of outcome, though in one a search found only a part of the path. Their r²SCAN+rVV10 barriers and other energies differed by a mean 0.018 eV (under 2%), and by at most 0.05 eV but for two reaction energies (0.13 and 0.28 eV), whose searches probably found different products. The other 2 weren't compared. RPBE has no dispersion term, so can put a state that dispersion binds, as it does a large adsorbed molecule, far too high. The methods' agreement is therefore also counted without it."], "members": [{"member": "HCl", "note": "Its own record lists a doubt. In its adsorbed complex a proton is shared or has passed to a base.", "r²SCAN+rVV10": 1.3, "HSE06-D3(BJ)": 1.33, "rev-vdW-DF2": 1.34, "RPBE": 1.59}, {"member": "HF", "note": "Its own record lists a doubt.", "r²SCAN+rVV10": 1.1, "HSE06-D3(BJ)": 1.2, "rev-vdW-DF2": 1.09, "RPBE": 1.29}, {"member": "H₂O", "note": "Its own record lists a doubt.", "r²SCAN+rVV10": 1.55, "HSE06-D3(BJ)": 1.65, "rev-vdW-DF2": 1.5, "RPBE": 1.67}], "agreement": {"margin": 0.03, "all methods but RPBE": {"on_each_member's_sign": {"agree": 3, "disagree": 0}, "on_each_pair's_order": {"agree": 3, "disagree": 0}}, "all methods": {"on_each_member's_sign": {"agree": 3, "disagree": 0}, "on_each_pair's_order": {"agree": 3, "disagree": 0}}, "HSE06-D3(BJ) against r²SCAN+rVV10": {"on_each_member's_sign": {"agree": 3, "disagree": 0}, "on_each_pair's_order": {"agree": 3, "disagree": 0}, "mean_difference": 0.0767, "mean_absolute_difference_as_percent_of_the_mean_size": 5.8, "mean_absolute_difference_in_changes_between_members_as_percent_of_their_mean_size": 15.6}, "rev-vdW-DF2 against r²SCAN+rVV10": {"on_each_member's_sign": {"agree": 3, "disagree": 0}, "on_each_pair's_order": {"agree": 3, "disagree": 0}, "mean_difference": -0.00667, "mean_absolute_difference_as_percent_of_the_mean_size": 2.5, "mean_absolute_difference_in_changes_between_members_as_percent_of_their_mean_size": 20.0}, "RPBE against r²SCAN+rVV10": {"on_each_member's_sign": {"agree": 3, "disagree": 0}, "on_each_pair's_order": {"agree": 3, "disagree": 0}, "mean_difference": 0.2, "mean_absolute_difference_as_percent_of_the_mean_size": 15.2, "mean_absolute_difference_in_changes_between_members_as_percent_of_their_mean_size": 37.8}}}, {"quantity": "the largest rise on the whole way from the reactants to the products, any desorption included, in eV", "methods_and_checks": ["Plane-wave PAW DFT on slabs in VASP 6.6.1, with no zero-point terms. A learned potential proposed the structures, r²SCAN+rVV10 converged them, and any other method is a single point on those. Where 17 saddles from the same search were set against experiments, mostly for small molecules on silicon and metals, r²SCAN+rVV10's energy from the gas was off by 0.38 eV on average (70% of their mean size), and too low in 16. Against seven measured activation energies of eliminations from silanes, halodisilanes and germanes in the gas, r²SCAN+rVV10 with zero-point terms was off by 0.18 eV on average (8%), and missed our mark on the changes between like reactions (0.28 eV off, or about 100% of their mean size). On those molecules ωB97M-V (7%) and CCSD(T) (5%) met our marks. The highest step of one atom's removal didn't predict the measured activation energies of eight whole etches of Si and SiO₂, and missed our mark. Three of those, all by halogens or their atoms, had a stage for which no path to a stable product was found, and the other five were off by 0.8 eV on average (about 80%). These checks, and any counts of repeated searches, are from calculations in our DFT code, another code. The quickest 26 of 28 steps that were searched afresh in both codes had the same sort of outcome, though in one a search found only a part of the path. Their r²SCAN+rVV10 barriers and other energies differed by a mean 0.018 eV (under 2%), and by at most 0.05 eV but for two reaction energies (0.13 and 0.28 eV), whose searches probably found different products. The other 2 weren't compared. RPBE has no dispersion term, so can put a state that dispersion binds, as it does a large adsorbed molecule, far too high. The methods' agreement is therefore also counted without it."], "members": [{"member": "HCl", "note": "Its own record lists a doubt. In its adsorbed complex a proton is shared or has passed to a base.", "r²SCAN+rVV10": 1.3, "HSE06-D3(BJ)": 1.33, "rev-vdW-DF2": 1.34, "RPBE": 1.59}, {"member": "HF", "note": "Its own record lists a doubt.", "r²SCAN+rVV10": 1.1, "HSE06-D3(BJ)": 1.2, "rev-vdW-DF2": 1.09, "RPBE": 1.29}, {"member": "H₂O", "note": "Its own record lists a doubt.", "r²SCAN+rVV10": 1.55, "HSE06-D3(BJ)": 1.65, "rev-vdW-DF2": 1.5, "RPBE": 1.67}], "agreement": {"margin": 0.03, "all methods but RPBE": {"on_each_member's_sign": {"agree": 3, "disagree": 0}, "on_each_pair's_order": {"agree": 3, "disagree": 0}}, "all methods": {"on_each_member's_sign": {"agree": 3, "disagree": 0}, "on_each_pair's_order": {"agree": 3, "disagree": 0}}, "HSE06-D3(BJ) against r²SCAN+rVV10": {"on_each_member's_sign": {"agree": 3, "disagree": 0}, "on_each_pair's_order": {"agree": 3, "disagree": 0}, "mean_difference": 0.0767, "mean_absolute_difference_as_percent_of_the_mean_size": 5.8, "mean_absolute_difference_in_changes_between_members_as_percent_of_their_mean_size": 15.6}, "rev-vdW-DF2 against r²SCAN+rVV10": {"on_each_member's_sign": {"agree": 3, "disagree": 0}, "on_each_pair's_order": {"agree": 3, "disagree": 0}, "mean_difference": -0.00667, "mean_absolute_difference_as_percent_of_the_mean_size": 2.5, "mean_absolute_difference_in_changes_between_members_as_percent_of_their_mean_size": 20.0}, "RPBE against r²SCAN+rVV10": {"on_each_member's_sign": {"agree": 3, "disagree": 0}, "on_each_pair's_order": {"agree": 3, "disagree": 0}, "mean_difference": 0.2, "mean_absolute_difference_as_percent_of_the_mean_size": 15.2, "mean_absolute_difference_in_changes_between_members_as_percent_of_their_mean_size": 37.8}}}, {"quantity": "the saddle's energy from the gas, in eV", "methods_and_checks": ["Plane-wave PAW DFT on slabs in VASP 6.6.1, with no zero-point terms. A learned potential proposed the structures, r²SCAN+rVV10 converged them, and any other method is a single point on those. Where 17 saddles from the same search were set against experiments, mostly for small molecules on silicon and metals, r²SCAN+rVV10's energy from the gas was off by 0.38 eV on average (70% of their mean size), and too low in 16. Against seven measured activation energies of eliminations from silanes, halodisilanes and germanes in the gas, r²SCAN+rVV10 with zero-point terms was off by 0.18 eV on average (8%), and missed our mark on the changes between like reactions (0.28 eV off, or about 100% of their mean size). On those molecules ωB97M-V (7%) and CCSD(T) (5%) met our marks. The highest step of one atom's removal didn't predict the measured activation energies of eight whole etches of Si and SiO₂, and missed our mark. Three of those, all by halogens or their atoms, had a stage for which no path to a stable product was found, and the other five were off by 0.8 eV on average (about 80%). These checks, and any counts of repeated searches, are from calculations in our DFT code, another code. The quickest 26 of 28 steps that were searched afresh in both codes had the same sort of outcome, though in one a search found only a part of the path. Their r²SCAN+rVV10 barriers and other energies differed by a mean 0.018 eV (under 2%), and by at most 0.05 eV but for two reaction energies (0.13 and 0.28 eV), whose searches probably found different products. The other 2 weren't compared. RPBE has no dispersion term, so can put a state that dispersion binds, as it does a large adsorbed molecule, far too high. The methods' agreement is therefore also counted without it."], "members": [{"member": "HCl", "note": "Its own record lists a doubt. In its adsorbed complex a proton is shared or has passed to a base.", "r²SCAN+rVV10": 0.57, "HSE06-D3(BJ)": 0.61, "rev-vdW-DF2": 0.64, "RPBE": 1.27}, {"member": "HF", "note": "Its own record lists a doubt.", "r²SCAN+rVV10": 0.27, "HSE06-D3(BJ)": 0.45, "rev-vdW-DF2": 0.31, "RPBE": 0.81}, {"member": "H₂O", "note": "Its own record lists a doubt.", "r²SCAN+rVV10": 0.71, "HSE06-D3(BJ)": 0.83, "rev-vdW-DF2": 0.7, "RPBE": 1.23}], "agreement": {"margin": 0.03, "all methods but RPBE": {"on_each_member's_sign": {"agree": 3, "disagree": 0}, "on_each_pair's_order": {"agree": 3, "disagree": 0}}, "all methods": {"on_each_member's_sign": {"agree": 3, "disagree": 0}, "on_each_pair's_order": {"agree": 2, "disagree": 1}}, "HSE06-D3(BJ) against r²SCAN+rVV10": {"on_each_member's_sign": {"agree": 3, "disagree": 0}, "on_each_pair's_order": {"agree": 3, "disagree": 0}, "mean_difference": 0.113, "mean_absolute_difference_as_percent_of_the_mean_size": 21.9, "mean_absolute_difference_in_changes_between_members_as_percent_of_their_mean_size": 31.8}, "rev-vdW-DF2 against r²SCAN+rVV10": {"on_each_member's_sign": {"agree": 3, "disagree": 0}, "on_each_pair's_order": {"agree": 3, "disagree": 0}, "mean_difference": 0.0333, "mean_absolute_difference_as_percent_of_the_mean_size": 7.7, "mean_absolute_difference_in_changes_between_members_as_percent_of_their_mean_size": 18.2}, "RPBE against r²SCAN+rVV10": {"on_each_member's_sign": {"agree": 3, "disagree": 0}, "on_each_pair's_order": {"agree": 2, "disagree": 1}, "mean_difference": 0.587, "mean_absolute_difference_as_percent_of_the_mean_size": 113.5, "mean_absolute_difference_in_changes_between_members_as_percent_of_their_mean_size": 40.9}}}, {"quantity": "the adsorption energy, in eV", "methods_and_checks": ["Plane-wave PAW DFT on slabs in VASP 6.6.1, with no zero-point terms. A learned potential proposed the structures, r²SCAN+rVV10 converged them, and any other method is a single point on those. Where 17 saddles from the same search were set against experiments, mostly for small molecules on silicon and metals, r²SCAN+rVV10's energy from the gas was off by 0.38 eV on average (70% of their mean size), and too low in 16. Against seven measured activation energies of eliminations from silanes, halodisilanes and germanes in the gas, r²SCAN+rVV10 with zero-point terms was off by 0.18 eV on average (8%), and missed our mark on the changes between like reactions (0.28 eV off, or about 100% of their mean size). On those molecules ωB97M-V (7%) and CCSD(T) (5%) met our marks. The highest step of one atom's removal didn't predict the measured activation energies of eight whole etches of Si and SiO₂, and missed our mark. Three of those, all by halogens or their atoms, had a stage for which no path to a stable product was found, and the other five were off by 0.8 eV on average (about 80%). These checks, and any counts of repeated searches, are from calculations in our DFT code, another code. The quickest 26 of 28 steps that were searched afresh in both codes had the same sort of outcome, though in one a search found only a part of the path. Their r²SCAN+rVV10 barriers and other energies differed by a mean 0.018 eV (under 2%), and by at most 0.05 eV but for two reaction energies (0.13 and 0.28 eV), whose searches probably found different products. The other 2 weren't compared. RPBE has no dispersion term, so can put a state that dispersion binds, as it does a large adsorbed molecule, far too high. The methods' agreement is therefore also counted without it."], "members": [{"member": "HCl", "note": "Its own record lists a doubt. In its adsorbed complex a proton is shared or has passed to a base.", "r²SCAN+rVV10": -0.72, "HSE06-D3(BJ)": -0.72, "rev-vdW-DF2": -0.7, "RPBE": -0.32}, {"member": "HF", "note": "Its own record lists a doubt.", "r²SCAN+rVV10": -0.83, "HSE06-D3(BJ)": -0.76, "rev-vdW-DF2": -0.78, "RPBE": -0.48}, {"member": "H₂O", "note": "Its own record lists a doubt.", "r²SCAN+rVV10": -0.84, "HSE06-D3(BJ)": -0.81, "rev-vdW-DF2": -0.8, "RPBE": -0.44}], "agreement": {"margin": 0.03, "all methods but RPBE": {"on_each_member's_sign": {"agree": 3, "disagree": 0}, "on_each_pair's_order": {"agree": 2, "disagree": 0, "too_close_to_tell": 1}}, "all methods": {"on_each_member's_sign": {"agree": 3, "disagree": 0}, "on_each_pair's_order": {"agree": 2, "disagree": 1}}, "HSE06-D3(BJ) against r²SCAN+rVV10": {"on_each_member's_sign": {"agree": 3, "disagree": 0}, "on_each_pair's_order": {"agree": 2, "disagree": 0, "too_close_to_tell": 1}, "mean_difference": 0.0333, "mean_absolute_difference_as_percent_of_the_mean_size": 4.2, "mean_absolute_difference_in_changes_between_members_as_percent_of_their_mean_size": 58.3}, "rev-vdW-DF2 against r²SCAN+rVV10": {"on_each_member's_sign": {"agree": 3, "disagree": 0}, "on_each_pair's_order": {"agree": 2, "disagree": 0, "too_close_to_tell": 1}, "mean_difference": 0.0367, "mean_absolute_difference_as_percent_of_the_mean_size": 4.6, "mean_absolute_difference_in_changes_between_members_as_percent_of_their_mean_size": 25.0}, "RPBE against r²SCAN+rVV10": {"on_each_member's_sign": {"agree": 3, "disagree": 0}, "on_each_pair's_order": {"agree": 2, "disagree": 0, "too_close_to_tell": 1}, "mean_difference": 0.383, "mean_absolute_difference_as_percent_of_the_mean_size": 48.1, "mean_absolute_difference_in_changes_between_members_as_percent_of_their_mean_size": 41.7}}}, {"quantity": "the reaction energy, in eV", "methods_and_checks": ["Plane-wave PAW DFT on slabs in VASP 6.6.1, with no zero-point terms. A learned potential proposed the structures, r²SCAN+rVV10 converged them, and any other method is a single point on those. Where 17 saddles from the same search were set against experiments, mostly for small molecules on silicon and metals, r²SCAN+rVV10's energy from the gas was off by 0.38 eV on average (70% of their mean size), and too low in 16. Against seven measured activation energies of eliminations from silanes, halodisilanes and germanes in the gas, r²SCAN+rVV10 with zero-point terms was off by 0.18 eV on average (8%), and missed our mark on the changes between like reactions (0.28 eV off, or about 100% of their mean size). On those molecules ωB97M-V (7%) and CCSD(T) (5%) met our marks. The highest step of one atom's removal didn't predict the measured activation energies of eight whole etches of Si and SiO₂, and missed our mark. Three of those, all by halogens or their atoms, had a stage for which no path to a stable product was found, and the other five were off by 0.8 eV on average (about 80%). These checks, and any counts of repeated searches, are from calculations in our DFT code, another code. The quickest 26 of 28 steps that were searched afresh in both codes had the same sort of outcome, though in one a search found only a part of the path. Their r²SCAN+rVV10 barriers and other energies differed by a mean 0.018 eV (under 2%), and by at most 0.05 eV but for two reaction energies (0.13 and 0.28 eV), whose searches probably found different products. The other 2 weren't compared. RPBE has no dispersion term, so can put a state that dispersion binds, as it does a large adsorbed molecule, far too high. The methods' agreement is therefore also counted without it."], "members": [{"member": "HCl", "note": "Its own record lists a doubt. In its adsorbed complex a proton is shared or has passed to a base. It's to the lowest product found. The path's own is +0.14 eV in r²SCAN+rVV10. ", "r²SCAN+rVV10": 0.08, "HSE06-D3(BJ)": 0.13, "rev-vdW-DF2": 0.12, "RPBE": 0.57}, {"member": "HF", "note": "Its own record lists a doubt. It's to the lowest product found. The path's own is -0.46 eV in r²SCAN+rVV10.", "r²SCAN+rVV10": -0.51, "HSE06-D3(BJ)": -0.35, "rev-vdW-DF2": -0.39, "RPBE": -0.04}, {"member": "H₂O", "note": "Its own record lists a doubt.", "r²SCAN+rVV10": -0.22, "HSE06-D3(BJ)": -0.12, "rev-vdW-DF2": -0.15, "RPBE": 0.3}], "agreement": {"margin": 0.03, "all methods but RPBE": {"on_each_member's_sign": {"agree": 3, "disagree": 0}, "on_each_pair's_order": {"agree": 3, "disagree": 0}}, "all methods": {"on_each_member's_sign": {"agree": 2, "disagree": 1}, "on_each_pair's_order": {"agree": 3, "disagree": 0}}, "HSE06-D3(BJ) against r²SCAN+rVV10": {"on_each_member's_sign": {"agree": 3, "disagree": 0}, "on_each_pair's_order": {"agree": 3, "disagree": 0}, "mean_difference": 0.103, "mean_absolute_difference_as_percent_of_the_mean_size": 38.3, "mean_absolute_difference_in_changes_between_members_as_percent_of_their_mean_size": 18.6}, "rev-vdW-DF2 against r²SCAN+rVV10": {"on_each_member's_sign": {"agree": 3, "disagree": 0}, "on_each_pair's_order": {"agree": 3, "disagree": 0}, "mean_difference": 0.0767, "mean_absolute_difference_as_percent_of_the_mean_size": 28.4, "mean_absolute_difference_in_changes_between_members_as_percent_of_their_mean_size": 13.6}, "RPBE against r²SCAN+rVV10": {"on_each_member's_sign": {"agree": 2, "disagree": 1}, "on_each_pair's_order": {"agree": 3, "disagree": 0}, "mean_difference": 0.493, "mean_absolute_difference_as_percent_of_the_mean_size": 182.7, "mean_absolute_difference_in_changes_between_members_as_percent_of_their_mean_size": 8.5}}}]}